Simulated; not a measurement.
{"formula": "NaHf2(AsO4)3", "space_group": "R-3c", "property": "electric field gradients and quadrupole couplings", "method": {"name": "r²SCAN", "program": "dft", "known_error": "In our tests on 74 crystals, 83 quadrupole couplings of various elements lay typically 10% from the measured ones, and within 25% four times in five, though small ones can be far off."}, "notes": ["The gradients are for atoms at rest. Vzz is the tensor's principal value of largest size. A coupling is the size of eQVzz/h, for the isotope's tabulated quadrupole moment Q (Stone, IAEA, INDC(NDS)-0833, 2021). A site's number counts its element's sites in the structure's order.", "Spin–orbit coupling is left out, which can move the gradients at and beside Hf. In our tests it moved some heavy elements' by next to nothing, and Bi's in Bi₂Se₃ by over half.", "The remaining notes are on the crystal's structure and ground state.", "The gap in r²SCAN is typically 20 to 30% too narrow, by our tests."], "structure": {"cell": {"a": 9.168, "c": 22.932}, "sites": [["Na", "6b", 0, 0, 0], ["Hf", "12c", 0, 0, 0.1426], ["As", "18e", 0.2909, 0, 0.25], ["O", "36f", 0.0111, 0.1923, 0.1902], ["O", "36f", 0.0227, 0.1838, 0.9166]], "relaxed_in": "r²SCAN", "starting_structure": "a calculated one from the Materials Cloud three-dimensional crystals database, as copied in the data set Massive Atomic Diversity"}, "values": {"sites": {"Na": {"Vzz_1e21_V_per_m2": -0.76, "asymmetry": 0.0, "isotope": "23Na", "quadrupole_coupling_size_MHz": 1.91, "highest_NQR_line_MHz": 0.955}, "Hf": {"Vzz_1e21_V_per_m2": -2.01, "asymmetry": 0.0, "isotope": "177Hf", "quadrupole_coupling_size_MHz": 164, "highest_NQR_line_MHz": 35.2}, "As": {"Vzz_1e21_V_per_m2": 1.87, "asymmetry": 0.06, "Vzz_axis": "along c", "isotope": "75As", "quadrupole_coupling_size_MHz": 14.1, "highest_NQR_line_MHz": 7.03}, "O1": {"Vzz_1e21_V_per_m2": 12.9, "asymmetry": 0.03, "isotope": "17O", "quadrupole_coupling_size_MHz": 7.98, "highest_NQR_line_MHz": 2.39}, "O2": {"Vzz_1e21_V_per_m2": 13.1, "asymmetry": 0.2, "isotope": "17O", "quadrupole_coupling_size_MHz": 8.09, "highest_NQR_line_MHz": 2.41}}}, "ground_state": {"method": "r²SCAN", "program": "dft", "energy_above_hull_meV_per_atom": 0, "magnetic_order": "none"}, "notes_on_the_results": {"notes": ["Among the atoms of As, Vzz lies along 3 different directions.", "By Löwdin's projections, As's p orbital along the axis of Vzz holds 0.64 electrons, and the two across it 0.65 each on average. These counts move charge from anions to cations, so they compare only between sites with like neighbours, and to about 0.03 electron. In our tests an imbalance of under 0.2 electron followed the gradient poorly."]}, "run_times": {"this_property": ["r²SCAN single point with electric field gradients (36 atoms, 4×4×4 k-mesh): 12 s on 16 vCPUs (AMD EPYC).", "r²SCAN single point (36 atoms, 4×4×4 k-mesh): 19 s on 16 vCPUs (AMD EPYC).", "Together these used 8.3 vCPU-minutes."]}}